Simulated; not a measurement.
{"formula": "Tl2HfI2Br4", "space_group": "C2/m", "property": "relaxed structure and formation energy", "method": {"name": "r²SCAN+rVV10", "program": "our DFT code"}, "notes": ["A learned potential took the relaxation's first steps, and DFT finished it. No distortion of lower symmetry was looked for, except any that an order of spins or orbitals brings, so the crystal may be unstable against one.", "The values with spin–orbit coupling rest on a further run, with no atom moved. All the others leave it out. In our tests on six compounds, our DFT code and VASP differed by 0.01 eV per atom on average in the coupling's effect on the formation energy.", "The hull is built from a list of measured and predicted phases of these elements, in the same method. Most of those were relaxed by a learned potential and then loosely by DFT, which in a few left the potential's cell as it was.", "In our tests the cohesive energies of 22 transition metals missed by 0.4 eV per atom on average, and a compound carries its elements' errors in proportion.", "Without spin–orbit coupling, which lowers free atoms of Tl, Pb, Bi and Po, the cohesive energy is too high.", "Our list of phases has no other structure of this formula, so none was compared.", "The gap of a halide in r²SCAN+rVV10 is typically 25 to 35% too narrow, by our tests.", "With spin–orbit coupling a gap in r²SCAN+rVV10 is usually too narrow, so it needn't be nearer the real one than the gap without."], "values": {"formation_energy_eV_per_atom": -1.209, "energy_above_hull_meV_per_atom": 9, "cohesive_energy_eV_per_atom": 3.46, "band_gap_eV": 2.89, "gap_is_direct": false, "least_direct_gap_eV": 2.94, "density_g_per_cm3": 6.26, "volume_Å3_per_atom": 34.18, "magnetic_order": "none", "formation_energy_with_spin_orbit_eV_per_atom": -1.163, "band_gap_with_spin_orbit_eV": 2.72, "least_direct_gap_with_spin_orbit_eV": 2.8, "dimensions_of_bonding": 3, "is_polar": false, "nearest_neighbours_Å": {"Hf–Br": 2.6, "Hf–I": 2.86, "Tl–Br": 3.43}, "neighbours": {"Tl": "4 Br (2 at 3.43 and 2 at 3.44 Å) and 1 I at 3.52 Å [2 more I at 3.78 Å]", "Hf": "4 Br at 2.60 Å and 2 I at 2.86 Å [HfBr₄I₂ octahedron]", "I": "1 Hf at 2.86 Å and 1 Tl at 3.52 Å (Hf–I–Tl 100°)", "Br": "1 Hf at 2.60 Å and 2 Tl at 3.43 and 3.44 Å"}, "lowest_mixture_of_other_formulas": [{"formula": "Tl2HfBr6", "space_group": "P2_1/c", "share_of_atoms": 0.667, "formation_energy_eV_per_atom": -1.362, "structure_is_from": "OQMD"}, {"formula": "Tl2HfI6", "space_group": "P2_1/c", "share_of_atoms": 0.333, "formation_energy_eV_per_atom": -0.931, "structure_is_from": "Alexandria"}], "energy_above_that_mixture_meV_per_atom": 9}, "structure": {"cell": {"a": 13.527, "b": 7.357, "c": 7.436, "beta": 123.75}, "sites": [["Tl", "4i", 0.2469, 0, 0.7918], ["Hf", "2a", 0, 0, 0], ["I", "4i", 0.25, 0, 0.3213], ["Br", "8j", 0.0311, 0.2478, 0.7875]], "relaxed_in": "r²SCAN+rVV10", "before_relaxation": {"source": "a calculated one from the Alexandria database", "space_group": "C2/m", "cell": {"a": 13.627, "b": 7.579, "c": 7.952, "beta": 123.27}, "sites": [["Tl", "4i", 0.2494, 0, 0.7834], ["Hf", "2a", 0, 0, 0], ["I", "4i", 0.2423, 0, 0.3279], ["Br", "8j", 0.0459, 0.2429, 0.8183]]}}, "notes_on_the_results": {"notes": ["Through its 1 I and 4 Br, Tl shares edges with 2 Tl and 1 Hf, and corners with 3 Hf. Through its 2 I and 4 Br, Hf shares edges with 2 Tl, and corners with 6 Tl.", "The formation energy is relative to hcp Tl, hcp Hf, solid I₂ and solid Br₂.", "No moments survive from a start with parallel spins.", "The band gap is indirect, from a point near k = (0.24, 0.24, −0.26) to Γ. At their nearest, the two edges' k-points lie 0.30 Å⁻¹ apart. The least direct gap lies at a point near k = (0.2, 0.2, −0.2). Here k is in the reciprocal axes of the conventional cell."], "on_the_method": {"known_error": "On compounds with a large volume per atom in our tests, it missed measured formation enthalpies by 0.06 eV per atom and volumes by 1.7% on average. Its competing phases and elements may have used any of our builds. Put on one zero, their energies agreed within 0.13 meV per atom in nine of ten, but about one magnetic run in fifty ended in another state."}}, "run_times": {"relaxation_and_ground_state": ["The learned potential PET-MAD, first guess at the structure, which DFT may not use (9 atoms): 16 s on 4 vCPUs (AMD EPYC).", "Our DFT code, r²SCAN+rVV10 single point, 2 runs (9 atoms, 3×3×3 k-mesh): 9 s and 12 s (spin-polarised) on 4 vCPUs (Intel Xeon).", "Our DFT code, r²SCAN+rVV10 relaxation (9 atoms, 3×3×3 k-mesh, 8 steps): 34 s on 4 vCPUs (Intel Xeon).", "Our DFT code, r²SCAN+rVV10 relaxation (9 atoms, 5×5×5 k-mesh, 2 steps): 11 s on 16 vCPUs (Intel Xeon).", "Our DFT code, r²SCAN+rVV10 single point with band energies, 2 runs (9 atoms, 3×3×3 k-mesh): 8 s (bands at 49 k-points) and 10 s (bands at 85 k-points) on 16 vCPUs (Intel Xeon).", "Our DFT code, r²SCAN+rVV10 single point with band energies (9 atoms, 3×3×3 k-mesh, bands at 15 k-points): 12 s on 4 vCPUs (Intel Xeon).", "Our DFT code, r²SCAN+rVV10+SOC single point with band energies, 2 runs (9 atoms, 3×3×3 k-mesh): 9 s (bands at 13 k-points) and 9 s (with a search for the band edges over many further k-points) on 16 vCPUs (Intel Xeon).", "Together these used 18 vCPU-minutes."]}}